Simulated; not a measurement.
{"formula": "Hg2GeSiAs4", "space_group": "I-4", "property": "point defect", "of": {"defect": "Co on Ge's site"}, "method": {"name": "r²SCAN+rVV10 supercell at one k-point, searched from several starting structures in PBEsol, corrected for its size, and set against HSE06's band edges", "program": "VASP 6.6.1, with our DFT code for the band edges and the permittivity, and pydefect 0.10.1 for the correction", "known_error": "Twenty-nine levels of Ti to Cu, nearly all in tetrahedral semiconductors, were 0.2 eV from measured ones on average, but both in gaps of over 3.5 eV were 0.8 too high; formation energies were 0.5 eV off for Schottky and Frenkel pairs, nearly all in halides, and a like calculation of neutral oxygen vacancies was 0.8 eV off; those tests had no host whose gap r²SCAN closes."}, "notes": ["Where Co has a partly filled d or f shell, its levels are less sure, since r²SCAN misplaces such a shell.", "Only the nearest neighbours are listed, so longer bonds may be left out."], "caution": "Some of these results are doubtful; see the notes after them.", "structure": {"cell": {"a": 5.916, "c": 11.156}, "sites": [["Hg", "2a", 0, 0, 0], ["Hg", "2c", 0, 0.5, 0.25], ["Ge", "2b", 0, 0, 0.5], ["Si", "2d", 0, 0.5, 0.75], ["As", "8g", 0.2171, 0.2558, 0.6277]], "relaxed_in": "r²SCAN+rVV10", "starting_structure": "a calculated one from the Open Quantum Materials Database"}, "values": {"host_band_gap_eV": 0.09, "stable_charges": [0, -1], "further_charges_may_be_stable": true, "transition_levels": [{"charges": "0/-1", "above_valence_band_eV": null, "below_conduction_band_eV": null}], "formation_energy_with_fermi_level_at_valence_band_top_eV": {"0": null, "-1": 1.96, "-2": 2.35}, "formation_energy_with_fermi_level_in_mid_gap_eV": 1.92, "growth_for_these_energies": {"favours_the_defect": "most", "chemical_potentials_from_elements_at_0_K_eV": {"Co": -1.02, "Ge": -0.05}, "in_equilibrium_with": ["the phases into which the crystal would decompose, in its place", "solid GeAs₂ from the Materials Project", "solid CoAs₃ from the Materials Project", "solid GeAs from the Materials Project"]}, "unpaired_electrons": {"-1": 2}}, "ground_state": {"method": "r²SCAN+rVV10", "program": "our DFT code", "energy_above_hull_meV_per_atom": 47, "magnetic_order": "none"}, "notes_on_the_results": {"notes": ["Charges from +1 to −3 were calculated, in a supercell of 48 atoms whose images lie 10.9 Å apart. There, at one mean-value k-point, away from Γ, VASP relaxed 25 defect structures with PBEsol, and then, with r²SCAN+rVV10, the best at each charge that the defect held. A relaxation stops, often at its first step in the second functional, once it is predicted to gain under 4 meV more in the first or 8 meV in the second, and that gain is counted. One that runs out of steps may have up to 50 meV left. The size correction (after Kumagai and Oba) uses a static permittivity of 24, from our DFT code's perturbation theory with r²SCAN. That functional gives this crystal next to no gap, so the permittivity is a rough one, from a coarse k-mesh that avoids the points of high symmetry.", "Aligned by the mean electrostatic potential, HSE06's valence-band top lies 0.12 eV below r²SCAN+rVV10's, and its conduction-band bottom 0.05 eV below r²SCAN+rVV10's, whose gap is 0.02 eV with the supercell's settings. Since its bands meet or nearly do, r²SCAN+rVV10's edges needn't be the same states as HSE06's, so whatever rests on them is rough. Spin–orbit coupling is left out, and may narrow that gap by up to a few tenths of an eV. Unless it is said below, a deep level stays put while those edges move, so its depth changes by that edge's shift.", "The level (0/−1) isn't given: a further hole may well be held like the one before it, but this method can't show how deeply. Whatever that state's energy, the charges +1 and −1 cross 0.04 eV above the valence-band top and 0.05 eV below the conduction-band bottom, so the acceptor level is at least that deep.", "At a charge of −1, with two unpaired electrons and 88% of the atoms' spin on one Co, it has 4 As at 2.31 Å, where Ge had 4 As at 2.44 Å. At a charge of +1, it has 4 As at 2.24 Å, where Ge had 4 As at 2.44 Å.", "These energies put the crystal 47 meV per atom above its competing phases of other formulas, so it is taken as level with them, which narrows the chemical potentials' range or fixes them.", "These further numbers aren't settled. By r²SCAN+rVV10's own states, at +1, 0, −1, −2 and −3, (0/−1) lies 0.00 eV inside the valence band. A carrier in a wide orbital is counted from its band edge there, and moves with it from r²SCAN to HSE06. The energy of so spread a hole depends on the cell. At its one k-point, the perfect crystal's highest filled level lies 0.44 eV below the valence-band top.", "Whether a charge more positive than 0 is stable isn't known, since that turns on an energy that this method can't give.", "These numbers aren't settled, and are only for information. With the Fermi level at the valence-band top, the formation energy came out at 1.88 eV at a charge of +1 and 1.92 eV or less at 0. A bound isn't a run's energy, but that of the next charge with a weakly bound carrier added.", "With the Fermi level at the valence-band top, the formation energy is 3.46 eV at a charge of −3. By these runs that charge is never stable, and in a larger cell the defect may not keep it.", "The remaining notes are on the crystal's structure and ground state.", "The ground state's bands, in r²SCAN+rVV10, touch or overlap only slightly, and that functional can close a real gap."]}, "run_times": {"this_property": ["Our DFT code, r²SCAN single point, 2 runs (8 atoms): 8 s (4×4×4 k-mesh) and 14 s (200 k-points) on 4 vCPUs (AMD EPYC).", "Our DFT code, r²SCAN single point with band energies, 5 runs (8 atoms): from 7 s (5×5×5 k-mesh, bands at 4 k-points) to 30 s (128 k-points, bands at 98 k-points) on 4 vCPUs (AMD EPYC), summing to 80 s.", "Our DFT code, r²SCAN single point with band energies (8 atoms, 128 k-points, bands at 545 k-points): 30 s on 16 vCPUs (AMD EPYC).", "Our DFT code, HSE06 single point with band energies, 4 runs (8 atoms, 75 k-points, bands at 3 k-points): 66 s to 1.8 min each on 16 vCPUs (AMD EPYC), summing to 5.3 min.", "Our DFT code, r²SCAN DFPT permittivity and Born charges with their ground state (8 atoms, 4×4×4 k-mesh): 3.0 min on 16 vCPUs (AMD EPYC).", "Our DFT code, r²SCAN DFPT Γ-point phonons with their ground state (8 atoms, 4×4×4 k-mesh): 11 min on 16 vCPUs (AMD EPYC).", "pydefect, finite-size charge corrections, 27 runs: 2 to 4 s each on 4 vCPUs (AMD EPYC), summing to 62 s.", "Its runs, timed or not, include those on the perfect crystal, and any on an element, but not those behind its hull of competing phases."]}}